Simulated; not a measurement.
{"material": "amorphous SiO₂/largely crystalline HfO₂ with an oxide layer of 75% Sm and 25% P", "family": "dipole layers between amorphous silica and largely crystalline hafnia", "design": {"dopant": "Sm", "codopant": "P", "share": 25}, "added_cations_1e14_per_cm2": {"P": 1.81, "Sm": 5.44}, "method": "Learned potentials made this structure. NEP89 quenched the two films, and PET-MAD relaxed them, and then, with every mass set to 25 u, melted the middle of the stack at 5000 K, held it at 3200 K for 4.5 ps, cooled it to 1400 K in 9 ps and then to 100 K, and relaxed it. r²SCAN in our DFT code at 500 eV (PAW, Γ point, dipole correction) then relaxed it for up to 12 steps, towards 0.12 eV/Å. Atoms tagged 0 stayed where the potentials put them, and those tagged 2 moved as one body. The undoped stacks' and crystalline oxides' values were calculated beforehand in our DFT code, with the same PAW files. A threshold shift is the vacuum step of a blank, which is the same stack with a layer of HfO₂, less this stack's. The learned potential is poor for open 4f shells, so it melted Y in place of Sm, and only the DFT relaxation tells the two apart. There Sm is trivalent, with its 4f electrons held in the core, so their levels are left out of the gap. In trials with P alone, no chain of bonds joined the silica to the hafnia in 3 of 16 cells. The shift of such a cell is that of two separate faces with the oxide between them, and not of a bonded gate stack.", "check_against_measurements": "This method missed its check: for six elements, differences between mean shifts were 0.32 V off, where 0.25 was allowed and predicting no change gives 0.44. That supports a large change's direction, and not its size. The other quantities are unchecked. No measured shift was compared for P. No measured shift was compared for Sm.", "limits": "There is no silicon channel, gate metal or fixed charge, and the layer was put at the interface by hand. The potentials have no explicit long-range electrostatics. PET-MAD's energies favour large dipoles more than r²SCAN's do, so it probably exaggerates differences between layers. The slab's free faces can set its gap. The melt's height is fixed by an assumed volume for each oxide, which the added thickness mostly repeats.", "note": "This is one small glass. Its step scatters from glass to glass by 0.6 to 1.2 V, depending on the layer, so only the mean of many is a prediction. A state's shares are as our DFT code divides it among the atoms, and another division would give other shares.", "caution": "Some of these results are doubtful; see the notes after them.", "zero_of_the_shifts": "The blank only adds HfO₂ to HfO₂, which should shift nothing, yet its vacuum step lies 0.26 ± 0.05 V from that of the stack with no layer, for an unknown cause. So the zero of these shifts is unsure by about that much, and those from the blank were mostly more negative than the measured ones.", "threshold_shift_of_all_cells_V": {"mean": -0.531, "standard_error": 0.08, "cells": 126, "mean_from_the_stack_with_no_layer": -0.278}, "left_out_of_the_mean_because": "the gap was under 0.2 eV", "r2SCAN": {"vacuum_step_hafnia_less_silica_eV": -3.32, "slab_gap_eV": 0.045, "highest_filled_state_shares": {"O": 0.95, "Si": 0.05, "Hf": 0.0, "Sm": 0.0, "P": 0.0}, "lowest_empty_state_shares": {"O": 0.54, "Si": 0.01, "Hf": 0.21, "Sm": 0.23, "P": 0.01}, "threshold_shift_V": 2.293, "largest_force_left_eV_per_angstrom": 0.169, "dopants": {"P": {"effective_coordination_number": 3.97, "oxygen_bond_angstrom": 1.537, "share_of_its_oxygens_on_Si": 0.25, "share_of_its_oxygens_on_Hf": 0.25}, "Sm": {"effective_coordination_number": 5.42, "oxygen_bond_angstrom": 2.34, "share_of_its_oxygens_on_Si": 0.29, "share_of_its_oxygens_on_Hf": 0.54}}, "Si_O_Si_bridges": 43, "oxygens_on_one_Si": 10, "O_O_bonds": 0}, "structure_from_the_learned_potentials": {"cell_angstrom": [10.5, 10.5, 30.0], "elements": "O Si O Si O O O O O O Si O Si O O O O Si O Si O O O Si O O Si O O O O Si Si Si O O Si O Si O O O O O O O Si Si Si O Si O Si Si O Si O O O O Si O Si Si O O O O O O Si O O Hf O O O O O O O Hf O O Hf O O Hf Hf Hf Hf O O O O O Hf O O O O O Hf O Hf Hf Hf O Hf O Hf Hf O O O Hf O Hf Hf O O O O Hf O O O O O O Hf O O Hf O O Hf O O Hf Hf O O O O O O O O Sm P O Sm O Sm O O O P Sm Sm O O O Sm O", "tags": "1000110001011011010110111001100111110001110011100010011110000100000001001121121222111222111222112121122121211221121121122122122221122211211222111111111111111111111111", "positions_angstrom": [[1.466, 3.815, 9.844], [8.499, 0.38, 6.671], [6.005, 5.307, 8.263], [9.253, 5.872, 7.206], [6.279, 1.493, 12.541], [6.876, 3.906, 10.343], [2.183, 1.842, 8.452], [8.112, 10.235, 8.114], [0.698, 2.908, 6.532], [6.409, 8.901, 9.547], [9.8, 2.844, 7.379], [8.678, 5.35, 11.951], [1.037, 2.259, 9.486], [5.594, 0.103, 7.645], [2.858, 3.264, 11.931], [10.458, 0.819, 15.17], [1.512, 9.627, 8.12], [6.234, 8.297, 11.03], [10.091, 1.973, 8.715], [8.846, 6.935, 12.381], [4.265, 4.004, 9.852], [7.318, 10.379, 5.659], [6.241, 0.9, 10.044], [6.649, 4.305, 14.612], [5.742, 9.567, 11.948], [7.854, 5.862, 6.374], [1.434, 7.113, 6.357], [2.584, 0.464, 15.621], [2.816, 8.31, 10.093], [1.994, 0.681, 6.091], [9.397, 4.352, 7.745], [2.508, 1.677, 11.885], [1.406, 0.335, 14.557], [2.856, 4.246, 10.609], [8.657, 7.362, 13.962], [4.962, 7.269, 11.232], [5.011, 2.874, 6.456], [5.503, 6.865, 6.156], [4.252, 7.87, 6.164], [7.651, 7.702, 11.575], [2.594, 7.772, 12.657], [1.3, 1.389, 10.832], [9.069, 6.907, 8.47], [4.816, 9.271, 5.448], [10.458, 7.381, 12.288], [5.649, 3.186, 15.232], [7.59, 4.133, 11.791], [2.5, 8.381, 8.512], [2.096, 2.129, 6.847], [8.59, 2.023, 6.649], [3.32, 7.293, 11.252], [5.71, 4.23, 5.875], [5.738, 3.947, 9.14], [1.139, 7.776, 13.398], [1.102, 6.953, 14.809], [5.474, 0.572, 11.442], [2.774, 5.792, 11.025], [1.685, 7.072, 7.976], [0.053, 6.23, 6.238], [9.991, 10.393, 6.365], [1.025, 9.971, 6.59], [6.511, 4.313, 12.974], [6.66, 10.376, 8.827], [6.28, 5.552, 6.662], [3.852, 8.416, 7.631], [5.303, 1.534, 5.574], [3.381, 3.003, 6.422], [5.571, 2.79, 8.001], [1.128, 8.597, 5.762], [1.919, 1.233, 13.309], [5.718, 0.02, 6.022], [2.946, 6.941, 5.671], [0.749, 4.895, 16.632], [4.385, 8.937, 18.327], [6.338, 9.297, 22.732], [1.148, 7.995, 20.729], [4.474, 5.468, 20.87], [6.335, 4.05, 22.733], [7.737, 0.738, 16.86], [8.088, 3.724, 24.544], [8.088, 8.976, 24.545], [4.586, 5.165, 23.027], [8.018, 5.584, 17.313], [1.07, 0.133, 20.866], [9.714, 1.401, 20.337], [9.836, 9.298, 22.729], [1.094, 1.282, 24.492], [8.086, 10.413, 23.019], [1.011, 3.877, 18.381], [2.881, 1.325, 20.389], [8.239, 4.378, 18.984], [9.84, 1.324, 22.538], [4.588, 1.282, 24.491], [2.834, 4.051, 22.734], [8.724, 8.485, 16.441], [7.93, 1.353, 14.356], [4.588, 10.412, 23.02], [6.45, 7.949, 18.3], [1.085, 3.722, 24.552], [6.257, 5.32, 18.961], [6.02, 2.292, 18.013], [6.337, 6.574, 22.542], [2.836, 7.828, 24.124], [10.034, 5.194, 19.141], [2.836, 2.575, 24.119], [5.986, 6.312, 16.982], [9.837, 2.578, 24.12], [1.12, 5.501, 21.012], [8.402, 8.903, 18.383], [1.082, 8.975, 24.546], [1.087, 5.163, 23.026], [9.944, 6.713, 20.457], [9.817, 10.454, 18.883], [2.839, 1.328, 22.532], [8.079, 0.248, 20.964], [2.745, 6.655, 20.438], [4.582, 3.722, 24.548], [6.345, 6.821, 20.365], [1.093, 9.309, 19.256], [9.84, 4.047, 22.733], [8.08, 1.285, 24.489], [2.801, 2.842, 17.873], [1.093, 6.535, 24.496], [1.086, 10.414, 23.019], [8.087, 5.418, 20.817], [2.841, 6.578, 22.539], [2.835, 9.303, 22.737], [9.836, 6.574, 22.542], [8.089, 6.534, 24.497], [4.549, 2.516, 20.357], [6.294, 1.329, 20.52], [6.335, 1.325, 22.533], [4.588, 8.972, 24.545], [6.338, 7.826, 24.124], [9.597, 2.952, 18.036], [1.055, 2.486, 19.996], [9.837, 7.83, 24.121], [4.556, 7.874, 20.045], [4.629, 0.119, 20.921], [6.335, 2.577, 24.117], [8.089, 5.164, 23.024], [4.587, 6.532, 24.501], [2.883, 10.426, 18.896], [7.967, 2.623, 20.102], [2.494, 7.96, 18.427], [8.122, 7.88, 20.217], [4.431, 7.754, 16.739], [6.368, 5.833, 15.119], [4.37, 5.14, 16.975], [3.977, 2.072, 16.173], [6.404, 0.868, 17.575], [0.818, 9.359, 13.936], [9.1, 2.36, 15.97], [8.487, 0.105, 12.397], [9.405, 6.168, 15.744], [5.182, 0.233, 16.873], [8.405, 2.687, 12.169], [2.46, 5.354, 18.847], [7.819, 1.388, 12.826], [2.543, 6.398, 16.726], [4.358, 4.157, 18.982], [6.553, 10.49, 18.871], [8.289, 4.127, 14.998], [3.901, 0.912, 11.508], [8.966, 9.616, 14.527], [10.151, 7.9, 18.663]]}, "structure_after_r2SCAN": {"cell_angstrom": [10.5, 10.5, 30.0], "elements": "O Si O Si O O O O O O Si O Si O O O O Si O Si O O O Si O O Si O O O O Si Si Si O O Si O Si O O O O O O O Si Si Si O Si O Si Si O Si O O O O Si O Si Si O O O O O O Si O O Hf O O O O O O O Hf O O Hf O O Hf Hf Hf Hf O O O O O Hf O O O O O Hf O Hf Hf Hf O Hf O Hf Hf O O O Hf O Hf Hf O O O O Hf O O O O O O Hf O O Hf O O Hf O O Hf Hf O O O O O O O O Sm P O Sm O Sm O O O P Sm Sm O O O Sm O", "tags": "1000110001011011010110111001100111110001110011100010011110000100000001001121121222111222111222112121122121211221121121122122122221122211211222111111111111111111111111", "positions_angstrom": [[1.484, 3.794, 9.861], [8.499, 0.38, 6.671], [6.005, 5.307, 8.263], [9.253, 5.872, 7.206], [6.246, 1.573, 12.472], [6.955, 3.838, 10.208], [2.183, 1.842, 8.452], [8.112, 10.235, 8.114], [0.698, 2.908, 6.532], [6.294, 8.915, 9.485], [9.8, 2.844, 7.379], [8.726, 5.361, 11.76], [1.034, 2.246, 9.486], [5.594, 0.103, 7.645], [2.871, 3.285, 11.961], [10.434, 0.785, 15.028], [1.512, 9.627, 8.12], [6.189, 8.308, 10.954], [10.091, 1.973, 8.715], [8.866, 6.96, 12.059], [4.301, 3.993, 9.91], [7.318, 10.379, 5.659], [6.246, 0.906, 10.032], [6.446, 4.392, 14.327], [5.767, 9.576, 11.931], [7.854, 5.862, 6.374], [1.434, 7.113, 6.357], [2.46, 0.195, 15.639], [2.825, 8.323, 10.093], [1.994, 0.681, 6.091], [9.397, 4.352, 7.745], [2.53, 1.702, 11.896], [1.374, 0.255, 14.477], [2.868, 4.237, 10.608], [8.636, 7.369, 13.637], [4.957, 7.262, 11.224], [5.011, 2.874, 6.456], [5.503, 6.865, 6.156], [4.252, 7.87, 6.164], [7.637, 7.718, 11.351], [2.597, 7.743, 12.616], [1.3, 1.408, 10.878], [9.069, 6.907, 8.47], [4.816, 9.271, 5.448], [10.456, 7.466, 11.98], [5.379, 3.323, 14.908], [7.61, 4.184, 11.624], [2.5, 8.381, 8.512], [2.096, 2.129, 6.847], [8.59, 2.023, 6.649], [3.327, 7.275, 11.206], [5.71, 4.23, 5.875], [5.738, 3.947, 9.14], [1.066, 7.794, 13.146], [0.868, 6.926, 14.519], [5.468, 0.579, 11.411], [2.766, 5.785, 11.006], [1.685, 7.072, 7.976], [0.053, 6.23, 6.238], [9.991, 10.393, 6.365], [1.025, 9.971, 6.59], [6.431, 4.418, 12.696], [6.66, 10.376, 8.827], [6.28, 5.552, 6.662], [3.852, 8.416, 7.631], [5.303, 1.534, 5.574], [3.381, 3.003, 6.422], [5.571, 2.79, 8.001], [1.128, 8.597, 5.762], [2.065, 1.303, 13.413], [5.718, 0.02, 6.022], [2.946, 6.941, 5.671], [0.259, 4.432, 16.29], [4.028, 9.25, 17.822], [5.967, 9.697, 22.317], [0.821, 8.351, 20.314], [4.104, 5.886, 20.49], [5.964, 4.45, 22.318], [7.485, 0.904, 16.73], [7.717, 4.124, 24.129], [7.717, 9.375, 24.13], [4.215, 5.564, 22.612], [7.599, 5.587, 16.967], [0.705, 0.485, 20.418], [9.337, 1.756, 19.876], [9.466, 9.698, 22.314], [0.723, 1.682, 24.077], [7.715, 10.813, 22.604], [0.663, 4.178, 18.271], [2.528, 1.694, 19.916], [7.864, 4.685, 18.749], [9.469, 1.724, 22.123], [4.217, 1.682, 24.076], [2.463, 4.451, 22.319], [8.328, 8.583, 16.114], [7.969, 1.411, 14.201], [4.217, 10.812, 22.605], [6.132, 8.216, 17.874], [0.714, 4.122, 24.137], [5.938, 5.708, 18.654], [5.587, 2.441, 17.672], [5.966, 6.974, 22.127], [2.465, 8.228, 23.708], [9.662, 5.596, 18.643], [2.465, 2.975, 23.704], [5.726, 6.524, 16.589], [9.466, 2.978, 23.705], [0.762, 5.832, 20.546], [8.048, 9.252, 17.966], [0.712, 9.375, 24.131], [0.716, 5.562, 22.611], [9.602, 7.098, 20.026], [9.526, 10.799, 18.423], [2.468, 1.728, 22.116], [7.736, 0.599, 20.522], [2.399, 7.035, 20.003], [4.212, 4.122, 24.132], [5.982, 7.256, 19.95], [0.767, 9.668, 18.824], [9.469, 4.447, 22.318], [7.709, 1.685, 24.074], [2.461, 2.943, 17.863], [0.722, 6.934, 24.08], [0.715, 10.814, 22.603], [7.787, 5.818, 20.45], [2.47, 6.978, 22.124], [2.464, 9.702, 22.322], [9.466, 6.974, 22.127], [7.718, 6.934, 24.082], [4.212, 2.847, 20.126], [5.89, 1.626, 20.124], [5.964, 1.724, 22.118], [4.217, 9.372, 24.13], [5.967, 8.226, 23.709], [9.261, 3.081, 18.138], [0.705, 2.884, 19.844], [9.466, 8.23, 23.706], [4.201, 8.248, 19.586], [4.221, 0.448, 20.537], [5.964, 2.977, 23.702], [7.718, 5.564, 22.609], [4.216, 6.931, 24.086], [2.58, 10.71, 18.498], [7.413, 3.008, 19.819], [2.16, 8.26, 17.992], [7.779, 8.261, 19.811], [4.155, 7.952, 16.3], [6.209, 5.959, 14.773], [4.136, 5.299, 16.549], [3.625, 2.257, 15.846], [6.071, 1.043, 17.249], [0.808, 9.374, 13.696], [9.177, 2.534, 15.856], [8.425, 0.229, 12.141], [9.114, 6.14, 15.442], [4.958, 0.4, 16.403], [8.412, 2.781, 12.09], [2.132, 5.667, 18.417], [7.794, 1.484, 12.68], [2.334, 6.648, 16.293], [4.076, 4.45, 18.68], [6.047, 10.661, 18.545], [8.048, 4.144, 14.764], [3.889, 0.895, 11.501], [8.882, 9.648, 14.186], [9.809, 8.262, 18.279]]}, "notes_on_the_results": {"known_limit": "Where our DFT code holds a lanthanide's 4f shell in the core, it uses pslibrary's PAW files with an added f projector. That projector was set by agreement with VASP, so a repeat in VASP isn't wholly independent. "}, "run_times": ["melt and quench of 2 cells with the learned potential PET-MAD, 64 runs (166 atoms): 2,978 to 6,451 s each on 4 vCPUs (AMD EPYC, Intel Xeon).", "r²SCAN relaxation in our DFT code, 128 runs (166 atoms): 169 to 1,270 s each on 16 vCPUs (AMD EPYC, Intel Xeon).", "HSE06 single point in our DFT code, 3 runs (166 atoms): 434 to 578 s each on 16 vCPUs (AMD EPYC)."]}